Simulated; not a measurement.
{"formula": "La2Cu4GaGe3", "space_group": "P-4m2", "property": "plasma frequency and Fermi velocity", "method": {"name": "r²SCAN", "program": "The DFT code and BoltzTraP2 26.3.1", "known_error": "In our tests on 28 metals, its plasma frequencies missed the measured ones by 13% in the median and were mostly too high, most of all in the magnets Fe and FeSn, at 1.7 and 2.6 times the measured."}, "notes": ["BoltzTraP2 interpolated the bands from 720 irreducible k-points. The sums over the Fermi surface are at 300 K, without spin–orbit coupling. The plasma frequency is Drude's, unscreened. All electrons are taken to have one mean free path λ, which isn't calculated. Correlations that make electrons heavier are left out."], "values": {"plasma_frequency_eV": 4.78, "rms_fermi_velocity_1e5_m_per_s": 6.5, "resistivity_times_mean_free_path_1e-16_ohm_m2": 14.6, "lowest_plasma_frequency_eV": 3.73, "highest_plasma_frequency_eV": 5.23, "resistivity_times_mean_free_path_along_best_axis_1e-16_ohm_m2": 12.4, "resistivity_times_mean_free_path_along_worst_axis_1e-16_ohm_m2": 22.7}, "structure": {"cell": {"a": 4.223, "c": 10.114}, "sites": [["La", "2g", 0, 0.5, 0.245], ["Cu", "1a", 0, 0, 0], ["Cu", "1b", 0.5, 0.5, 0], ["Cu", "2g", 0, 0.5, 0.6297], ["Ga", "1c", 0.5, 0.5, 0.5], ["Ge", "1d", 0, 0, 0.5], ["Ge", "2g", 0, 0.5, 0.8714]], "relaxed_in": "r²SCAN", "starting_structure": "a calculated one from the Alexandria database"}, "ground_state": {"method": "r²SCAN", "program": "dft", "energy_above_hull_meV_per_atom": 13, "magnetic_order": "none"}, "notes_on_the_results": {"notes": ["The plasma frequency is 5.23 eV in the ab plane and 3.73 along c, with a root mean square of 4.78. On their own k-mesh, these sums have 0.37 states per eV and atom at the Fermi level.", "The resistivity times λ is 12.4 × 10⁻¹⁶ Ω m² in the ab plane and 22.7 along c, with a harmonic mean of 14.6."]}, "run_times": {"this_property": ["r²SCAN single point with band energies (10 atoms, 256 k-points, bands at 50 k-points): 24 s on 4 vCPUs (AMD EPYC).", "r²SCAN single point with band energies, 6 runs (10 atoms, 256 k-points): from 16 s (bands at 126 k-points) to 48 s (bands at 720 k-points) on 16 vCPUs (AMD EPYC), summing to 3.0 min.", "BoltzTraP2, band interpolation and Boltzmann transport, 4 runs (10 atoms, 5 bands): from 6 s (50 irreducible k-points) to 10 s (720 irreducible k-points) on 4 vCPUs (AMD EPYC), summing to 28 s.", "Together these used 51 vCPU-minutes."]}}